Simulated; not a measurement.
{"formula": "Zn2MnWN4", "space_group": "I-42m", "property": "dielectric response", "method": {"name": "r²SCAN finite displacements for the vibrations and the Born charges, by forces and Berry phases, and HSE06 perturbation theory for the electronic permittivity, at 0 K, in its magnetic order and averaged over that order's domains", "program": "dft", "known_error": "In our tests of this method on magnetic insulators in which HSE06 gave a value, most of them with a U, the electronic permittivity was typically 5% from the measured one (12 crystals, whose mean errors reached 10%), and the static one typically 7% (15, many measured at room temperature, whose mean errors reached 21%)."}, "notes": ["Perturbation theory here doesn't take r²SCAN with spin, so the electronic permittivity is HSE06's, on the same structure.", "The indices and the reflectance, at normal incidence, hold well below the gap and above the vibrations, and the polarisability is by Clausius and Mossotti's relation. A single permittivity is a mean over directions, and the single index and the reflectance follow from the mean electronic permittivity. The principal indices are listed lowest first, and the birefringence is their spread.", "Tensors have x along a and y in the plane of a and b, and a Born tensor is that of the atom at its site's listed position, with a row for each direction of the field.", "The listed frequencies are harmonic, at Γ and transverse, with each degenerate set given once. Stability away from Γ wasn't calculated.", "The static permittivity is for a cell that keeps its shape, so it leaves out any part from a piezoelectric strain.", "The values leave out spin–orbit coupling.", "The remaining notes are on the crystal's structure and ground state.", "r²SCAN can choose the wrong magnetic order, or give one to a crystal that really has none."], "caution": "Some of these results are doubtful; see the notes after them.", "values": {"static_permittivity": 12.3, "electronic_permittivity": 6.38, "ionic_permittivity": 5.94, "refractive_index": 2.53, "principal_refractive_indices": [2.484, 2.546, 2.546], "birefringence": 0.062, "reflectance_below_the_gap": 0.187, "electronic_polarisability_Å3_per_formula_unit": 15.2, "static_permittivity_tensor": [[12.2, 0, 0], [0, 12.2, 0], [0, 0, 12.6]], "electronic_permittivity_tensor": [[6.48, 0, 0], [0, 6.48, 0], [0, 0, 6.17]], "born_charges_e": [{"site": "Zn", "mean": 2.22, "tensor": [[1.99, 0.45, 0], [-0.45, 1.99, 0], [0, 0, 2.67]]}, {"site": "Mn", "mean": 2.04, "tensor": [[2.44, 0, 0], [0, 2.44, 0], [0, 0, 1.23]]}, {"site": "W", "mean": 4.23, "tensor": [[4.33, 0, 0], [0, 4.33, 0], [0, 0, 4.04]]}, {"site": "N", "mean": -2.68, "tensor": [[-2.69, -0.93, 0.97], [-0.93, -2.69, 0.97], [0.9, 0.9, -2.66]]}], "infrared_active_frequencies_cm-1": [146, 159, 168, 224, 224, 435, 438, 443, 694, 699], "permittivity_that_each_adds": [0.25, 0.16, 0.15, 0.71, 0.8, 0.28, 0.9, 0.66, 0.62, 1.41], "other_optical_frequencies_cm-1": [151, 491, 517, 537, 868], "highest_polar_longitudinal_frequency_cm-1": 820}, "structure": {"cell": {"a": 4.674, "c": 9.058}, "sites": [["Zn", "4d", 0, 0.5, 0.25], ["Mn", "2a", 0, 0, 0], ["W", "2b", 0, 0, 0.5], ["N", "8i", 0.2313, 0.2313, 0.3803]], "relaxed_in": "r²SCAN", "starting_structure": "a calculated one from the Alexandria database"}, "ground_state": {"method": "r²SCAN", "program": "dft", "energy_above_hull_meV_per_atom": 13, "magnetic_order": "antiferromagnetic"}, "notes_on_the_results": {"notes": ["Of the 5.94 that the ions add to the mean permittivity, 1.41 comes from the vibration at 699 cm⁻¹ (kinetic energy 91% N), 0.90 from that at 438 cm⁻¹ (91% N) and 0.80 from that at 224 cm⁻¹ (42% Mn, 38% Zn and 17% W). The lowest vibration that adds 0.1 or more is at 146 cm⁻¹ (57% Zn and 25% Mn), and adds 0.25. The polar vibrations' mean frequency, weighted by what each adds and taken over inverse squares, is 297 cm⁻¹.", "The lowest optical vibration's kinetic energy is 57% Zn and 25% Mn, and the highest one's 100% N.", "Where the gap without exact exchange is narrow or closed, as it is here, HSE06's electronic permittivity can be far off.", "For comparison, the crystal was relaxed again and calculated wholly in PBEsol, with a U of 3.9 eV on Mn and 6.2 eV on W. Its volume there is 0.3% larger. Its gap on the k-mesh is then 1.62 eV. That gives a mean electronic permittivity of 7.26 and a static one of 13.1, with the lowest vibration at 145 cm⁻¹. That relaxation, and any run in PBEsol with phonons or Berry phases, count in this record's times, but not in its values.", "The remaining notes are on the crystal's structure and ground state.", "Without a U, the gap in r²SCAN of a compound with moments on an open d shell can be several times too narrow."]}, "run_times": {"this_property": ["r²SCAN finite-difference Γ-point phonons with their ground state (16 atoms, 72 k-points, spin-polarised): 1.8 min on 16 vCPUs (AMD EPYC).", "r²SCAN single point with Berry-phase polarisation, 5 runs (16 atoms, 5×5×5 k-mesh, spin-polarised): 32 to 50 s each on 4 vCPUs (Intel Xeon), summing to 3.9 min.", "r²SCAN single point with Berry-phase polarisation, 13 runs (16 atoms, 5×5×5 k-mesh, spin-polarised): 12 to 31 s each on 16 vCPUs, summing to 4.6 min.", "HSE06 single point (16 atoms, 36 k-points, spin-polarised): 62 s on 16 vCPUs (Intel Xeon).", "HSE06 DFPT permittivity and Born charges with their ground state (16 atoms, 36 k-points, further k-points of its own for the field's response, spin-polarised): 4.9 min on 32 vCPUs (Intel Xeon).", "PBEsol+U single point, 2 runs (16 atoms, spin-polarised): 11 s (48 k-points) and 30 s (192 k-points) on 4 vCPUs (Intel Xeon).", "PBEsol+U relaxation (16 atoms, 48 k-points, spin-polarised, 5 steps): 22 s on 4 vCPUs (Intel Xeon).", "PBEsol+U single point with band energies, 3 runs (16 atoms, 192 k-points, spin-polarised): from 15 s (bands at 30 k-points) to 20 s (bands at 77 k-points) on 16 vCPUs (Intel Xeon), summing to 51 s.", "PBEsol+U DFPT Γ-point phonons, permittivity and Born charges with their ground state (16 atoms, 72 k-points, further k-points of its own for the field's response, spin-polarised): 79 s on 16 vCPUs (Intel Xeon).", "Together these used 5.5 vCPU-hours."]}}